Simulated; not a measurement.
{"formula": "RbPaS3", "space_group": "Pm-3m", "property": "point defect", "of": {"defect": "interstitial H"}, "method": {"name": "HSE06 supercell at one k-point, with the atoms held where r²SCAN+rVV10 left them after a search in PBEsol, and corrected for its size", "program": "VASP 6.6.1, with our DFT code for the band gap and the permittivities, and pydefect 0.10.1 for the correction"}, "notes": ["Charges from +1 to −1 were calculated, in a supercell of 50 atoms whose images lie 11.7 Å apart. There, at one mean-value k-point, away from Γ, VASP relaxed ten defect structures with PBEsol, and then, with r²SCAN+rVV10, the best at each charge that the defect held. A relaxation stops, often at its first step in the second functional, once it is predicted to gain under 4 meV more in the first or 8 meV in the second, and that gain is counted. One that runs out of steps may have up to 50 meV left. The size correction (after Kumagai and Oba) uses a static permittivity of 26.", "Only its likeliest places were calculated, so a lower one may have been missed. Only the nearest neighbours are listed, so longer bonds may be left out.", "The remaining notes are on the crystal's structure and ground state.", "Few compounds of Pa have been made, so a missing competing phase is likelier than usual.", "The gap in r²SCAN+rVV10 is typically 20 to 30% too narrow, by our tests.", "With spin–orbit coupling a gap in r²SCAN+rVV10 is usually too narrow, so it needn't be nearer the real one than the gap without."], "caution": "Some of these results are doubtful; see the notes after them.", "values": {"host_band_gap_eV": 2.12, "stable_charges": [1, 0, -1], "transition_levels": [{"charges": "+1/0", "above_valence_band_eV": 1.53, "below_conduction_band_eV": 0.59}, {"charges": "0/-1", "above_valence_band_eV": 1.82, "below_conduction_band_eV": 0.3}]}, "structure": {"cell": {"a": 5.238}, "sites": [["Rb", "1a", 0, 0, 0], ["Pa", "1b", 0.5, 0.5, 0.5], ["S", "3c", 0, 0.5, 0.5]], "relaxed_in": "r²SCAN+rVV10", "starting_structure": "a calculated one from the Open Quantum Materials Database"}, "ground_state": {"method": "r²SCAN+rVV10", "program": "our DFT code", "energy_above_hull_meV_per_atom": 0, "magnetic_order": "none"}, "notes_on_the_results": {"notes": ["VASP then ran HSE06 on four of the defect's structures and on the perfect cell, with the atoms held. Those are the states that were stable in r²SCAN or might become so, and the hybrid hasn't tested any other charge. The valence-band top is the perfect cell's highest level, moved by r²SCAN's step from its k-point to the true top, and the gap of 2.1 eV is HSE06's by our DFT code. These values leave out spin–orbit coupling, which narrows the ground state's gap by 0.28 eV.", "As the Fermi level rises through the gap, the defect's charge goes from +1 to 0, then −1. (+1/0) lies 1.53 eV above the valence-band top and 0.59 eV below the conduction-band bottom. (0/−1) lies 1.82 eV above the valence-band top and 0.30 eV below the conduction-band bottom.", "Counting from the valence-band top, the study from r²SCAN+rVV10's energies, in the same gap, has (+1/0) at 1.61 eV; (0/−1) at 1.64 eV.", "At a charge of +1, it has 1 S at 1.34 Å. At a charge of 0, with one unpaired electron and 91% of the atoms' spin on one Pa, it has 1 S at 1.36 Å. At a charge of −1, it has 1 Pa at 1.96 Å, 2 S at 2.39 Å and 1 Rb at 2.59 Å.", "Much of the conduction-band bottom lies on Pa, whose 5f levels r²SCAN+rVV10 misplaces, so the defect's levels are less sure than usual."], "on_the_method": {"known_error": "This sort of defect wasn't checked systematically, but donors' levels deeper than 0.1 eV were 0.3 eV from measured ones on average, and anion vacancies' 0.5 eV."}}, "run_times": {"this_property": ["Our DFT code, r²SCAN single point, 2 runs (5 atoms): 4 s (54 k-points) and 6 s (256 k-points) on 4 vCPUs (AMD EPYC).", "Our DFT code, r²SCAN single point with band energies, 3 runs (5 atoms): from 4 s (54 k-points, bands at 9 k-points) to 6 s (128 k-points, bands at 4 k-points) on 4 vCPUs, summing to 16 s.", "Our DFT code, HSE06 single point (5 atoms, 54 k-points): 8 s on 16 vCPUs (Intel Xeon).", "Our DFT code, r²SCAN DFPT Γ-point phonons, permittivity and Born charges with their ground state (5 atoms, 5×5×5 k-mesh, 6×6×6 k-mesh for the field's response in a reduced basis, 10×10×10 k-mesh for the sum of the electric susceptibility): 2.3 min on 4 vCPUs (Intel Xeon).", "pydefect, finite-size charge corrections, 16 runs: 2 to 4 s each on 4 vCPUs (AMD EPYC), summing to 39 s.", "Its runs, timed or not, include those on the perfect crystal, and the semilocal search for the defect's structures."]}}